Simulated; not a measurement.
{"formula": "SrFeBP2O8(OH)2", "space_group": "C2/c", "property": "relaxed structure and formation energy", "method": {"name": "r²SCAN+U (U = 2.5 eV on Fe)", "program": "dft", "known_error": "On oxides and halides with a U in our tests, it missed measured formation enthalpies by 0.03 eV per atom and volumes by 1% on average. Its competing phases and elements may have used any of our builds. Put on one zero, their energies agreed within 0.13 meV per atom in nine of ten, but about one magnetic run in fifty ended in another state."}, "notes": ["The hull is built from a list of measured and predicted phases of these elements, in the same method. Most of those were relaxed by a learned potential and then loosely by DFT, which in a few left the potential's cell as it was.", "The energies of the metals with a U, and of O₂, F₂ and Cl₂, each have a shift that is fitted to measured formation enthalpies.", "A label such as O1 counts that element's sites, in the structure's order.", "In our tests on oxides, the gap in r²SCAN with a U missed measured ones by 0.5 eV on average, and was about as often too wide as too narrow.", "r²SCAN+U can choose the wrong magnetic order, or give one to a crystal that really has none."], "structure": {"cell": {"a": 10.43, "b": 8.331, "c": 9.336, "beta": 117.18}, "sites": [["Sr", "4e", 0, 0.1505, 0.25], ["Fe", "4c", 0.25, 0.25, 0], ["H", "8f", 0.0208, 0.305, 0.5911], ["B", "4e", 0, 0.5363, 0.25], ["P", "8f", 0.2187, 0.0641, 0.6787], ["O", "8f", 0.0552, 0.3648, 0.8953], ["O", "8f", 0.1136, 0.4246, 0.2582], ["O", "8f", 0.1431, 0.1911, 0.5538], ["O", "8f", 0.1744, 0.1093, 0.1164], ["O", "8f", 0.1848, 0.083, 0.8221]], "relaxed_in": "r²SCAN+U (U = 2.5 eV on Fe)", "before_relaxation": {"source": "a calculated one from the Materials Project", "space_group": "P-1", "cell": {"a": 6.681, "b": 6.74, "c": 9.393, "alpha": 109.84, "beta": 101.89, "gamma": 103.6}, "sites": [["Sr", "2i", 0.1547, 0.3885, 0.7656], ["Fe", "1a", 0, 0, 0], ["Fe", "1f", 0.5, 0, 0.5], ["H", "2i", 0.2946, 0.2483, 0.417], ["H", "2i", 0.3437, 0.8927, 0.0887], ["B", "2i", 0.471, 0.2255, 0.2534], ["P", "2i", 0.1429, 0.8749, 0.6671], ["P", "2i", 0.2918, 0.5353, 0.1762], ["O", "2i", 0.0596, 0.2951, 0.4633], ["O", "2i", 0.072, 0.3391, 0.0908], ["O", "2i", 0.081, 0.022, 0.8077], ["O", "2i", 0.2629, 0.7174, 0.3166], ["O", "2i", 0.2818, 0.0404, 0.6142], ["O", "2i", 0.2991, 0.7608, 0.7352], ["O", "2i", 0.3193, 0.0392, 0.1045], ["O", "2i", 0.3689, 0.6312, 0.0641], ["O", "2i", 0.4239, 0.2071, 0.3958], ["O", "2i", 0.4664, 0.4419, 0.2476]]}}, "values": {"formation_energy_eV_per_atom": -2.395, "energy_above_hull_meV_per_atom": 0, "band_gap_eV": 2.82, "gap_is_direct": true, "least_direct_gap_eV": 2.82, "density_g_per_cm3": 3.48, "volume_Å3_per_atom": 10.61, "magnetic_order": "antiferromagnetic", "kind_of_order_is_decided_in_this_method": true, "net_moment_μB_per_formula_unit": 0.0, "dimensions_of_bonding": 3, "is_polar": false, "nearest_neighbours_Å": {"H–O": 0.99, "B–O": 1.46, "P–O": 1.5, "Fe–O": 1.99, "Sr–O": 2.55}, "neighbours": {"Sr": "8 O at 2.55 to 2.66 Å", "Fe": "6 O (2 at 1.99, 2 at 2.03 and 2 at 2.05 Å) [FeO₆ octahedron]", "H": "1 O at 0.99 Å, facing 1 O at 1.75 Å (O–H···O 175°)", "B": "4 O (2 at 1.46 and 2 at 1.48 Å)", "P": "4 O at 1.50 to 1.57 Å", "O1": "1 H at 0.99 Å, 1 B at 1.46 Å and 1 Fe at 2.05 Å (B–O–Fe 126°)", "O2": "1 B at 1.48 Å, 1 P at 1.57 Å (B–O–P 135°) and 1 Sr at 2.56 Å", "O3": "1 P at 1.50 Å and 1 Sr at 2.55 Å", "O4 and O5": "1 P at 1.54 to 1.55 Å, 1 Fe at 1.99 to 2.03 Å (P–O–Fe 129 to 131°) and 1 Sr at 2.60 to 2.66 Å"}, "lowest_mixture_of_other_formulas": [{"formula": "FePO4·H2O", "space_group": "C2/c", "share_of_atoms": 0.529, "formation_energy_eV_per_atom": -1.853, "structure_is_from": "the Materials Project"}, {"formula": "SrBPO5", "space_group": "P3_221", "share_of_atoms": 0.471, "formation_energy_eV_per_atom": -2.999, "structure_is_from": "the Materials Project"}], "energy_above_that_mixture_meV_per_atom": -3}, "notes_on_the_results": {"notes": ["DFT reaches this structure both by itself and after a learned potential has taken the relaxation's first steps. No distortion of lower symmetry was looked for, except any that an order of spins or orbitals brings, so the crystal may be unstable against one.", "The crystal's relaxation began in space group P-1 with 34 atoms in the primitive cell, and ended within 0.03 Å of the higher symmetry of space group C2/c.", "Through its 8 O, Sr shares edges with 1 B and 2 P, and corners with 4 Fe and 4 P. Through its 6 O, Fe shares corners with 4 Sr, 2 B and 4 P. Through its 4 O, B shares an edge with 1 Sr, and corners with 2 Fe and 2 P. Through its 4 O, P shares an edge with 1 Sr, and corners with 2 Sr, 2 Fe and 1 B.", "The formation energy is relative to fcc Sr (ferromagnetic in r²SCAN, unlike the real metal; the moments lower that metal by about 8 meV per Sr atom), Fe's fitted energy, H₂ molecules, α-rhombohedral B, black P (measured enthalpies usually start from red P or else from white P, which lies higher) and O₂'s fitted energy.", "No other structure of this formula was found to lie lower.", "Occupations of the d shells' natural orbitals, out of 1 for each spin, with U = 2.5 eV on Fe: Fe, majority 1.00 × 3, 0.99 × 2 and minority 0.24, 0.22, 0.10, 0.08, 0.05.", "The band gap is direct, at a point near k = (0.71, 0.26, −0.59). The conduction bands are as low at the zone-boundary point k = (0, 0, 0.5), to within 0.01 eV. Here k is in the reciprocal axes of the conventional cell."]}, "run_times": {"relaxation_and_ground_state": ["The learned potential PET-OMat, first guess at the structure, which DFT may not use (34 atoms): 11 s on 4 vCPUs (Intel Xeon).", "r²SCAN+U single point, 15 runs: from 11 s (34 atoms, 36 k-points, light settings) to 53 s (136 atoms, 12 k-points, spin-polarised, light settings) on 16 vCPUs (AMD EPYC), summing to 5.4 min.", "r²SCAN+U relaxation, 6 runs (34 atoms, spin-polarised): from 20 s (18 k-points, 6 steps) to 69 s (60 k-points, 11 steps) on 16 vCPUs (AMD EPYC), summing to 3.6 min.", "r²SCAN+U search for the lowest filling of the orbitals (34 atoms, 12 k-points, spin-polarised, light settings): 18 s on 16 vCPUs (AMD EPYC).", "r²SCAN+U single point with band energies, 3 runs (34 atoms, 120 k-points, spin-polarised): from 57 s (bands at 76 k-points) to 75 s (bands at 106 k-points) on 16 vCPUs (AMD EPYC), summing to 3.2 min.", "Together these used 3.3 vCPU-hours."]}}